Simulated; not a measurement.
{"formula": "NaSn2SbBr8", "space_group": "P2/m", "property": "orbital make-up of the electronic states", "method": {"name": "r²SCAN+rVV10, with Löwdin's projections of the states", "program": "our DFT code", "known_error": "In our tests on 61 crystals, our DFT code and VASP agreed within 0.05 eV on a centre and 1 point on a share nine times in ten, but another choice of orbitals often changes a share by 10 to 60% of itself, and typically moves a centre by 0.1 eV, or by 0.3 for an early metal's d and 0.7 for a metal's p."}, "notes": ["Our DFT code projects the states on free atoms' orbitals, made orthogonal by Löwdin's method, and our own script averages over energy, so counts and shares are approximate.", "A shell's centre is the mean energy of the middle 80% of its filled states, over all its element's atoms, and its marks are the means around their 10% and 90% points. Its count includes its share of the bonds, so a formally empty shell has one too.", "Energies are from the valence-band top, and states are counted down to −17 eV. A shell may have gaps between its marks, so its centre is a mean and needn't be a level. Weight in a distant band can pull a mark far out, and the centre too.", "The shares of the highest filled and the lowest empty state are means over any states that are degenerate with them. Those within 0.3 eV can differ, since a flatter band nearby can outweigh that state.", "The rest of the states lies in shells that aren't named, such as most elements' outer s, or in no orbital, as between the atoms. Most metals' empty p shells aren't projected on, so their neighbours' counts and shares take in part of that weight.", "These states are calculated without spin–orbit coupling, which would split Br 4p, Sb 5p and Sn 5p.", "The remaining notes are on the crystal's structure and ground state.", "The gap of a halide in r²SCAN+rVV10 is typically 25 to 35% too narrow, by our tests.", "With spin–orbit coupling a gap in r²SCAN+rVV10 is usually too narrow, so it needn't be nearer the real one than the gap without."], "structure": {"cell": {"a": 6.662, "b": 8.427, "c": 7.078, "beta": 91.3}, "sites": [["Na", "1a", 0, 0, 0], ["Sn", "2l", 0.5, 0.2473, 0.5], ["Sb", "1b", 0, 0.5, 0], ["Br", "2m", 0.2583, 0, 0.6504], ["Br", "2n", 0.2246, 0.5, 0.6707], ["Br", "4o", 0.2478, 0.2572, 0.1478]], "relaxed_in": "r²SCAN+rVV10", "starting_structure": "a calculated one from the Alexandria database"}, "values": {"filled_shells": {"Sn 5s": {"electrons_per_atom": 1.9, "centre_eV": -5.51, "lower_mark_eV": -7.9, "upper_mark_eV": -0.8}, "Sn 5p": {"electrons_per_atom": 1.4, "centre_eV": null, "lower_mark_eV": null, "upper_mark_eV": -2.6}, "Sb 5s": {"electrons_per_atom": 2.0, "centre_eV": -8.45, "lower_mark_eV": -12.1, "upper_mark_eV": -1.2}, "Sb 5p": {"electrons_per_atom": 2.1, "centre_eV": null, "lower_mark_eV": null, "upper_mark_eV": -3.2}, "Br 4p": {"electrons_per_atom": 5.4, "centre_eV": -2.79, "lower_mark_eV": -4.7, "upper_mark_eV": -1.5}}, "shares_within_0.3_eV_of_the_valence_band_top_percent": {"Br 4p": 67, "Sn 5s": 21, "Sb 5s": 10, "Sb 5p": 1, "Sn 5p": 1, "the rest": 1}, "shares_within_0.3_eV_of_the_conduction_band_bottom_percent": {"Sb 5p": 38, "Sn 5p": 32, "Br 4p": 18, "Sn 5s": 1, "the rest": 11}, "shares_of_the_highest_filled_state_percent": {"Br 4p": 67, "Sn 5s": 21, "Sb 5s": 10, "the rest": 1}, "shares_of_the_lowest_empty_state_percent": {"Sb 5p": 41, "Sn 5p": 34, "Br 4p": 15, "the rest": 10}}, "ground_state": {"method": "r²SCAN+rVV10", "program": "our DFT code", "energy_above_hull_meV_per_atom": 42, "magnetic_order": "none"}, "notes_on_the_results": {"notes": ["Part of Sn 5p lies far down, among the s bands, which pull its lower mark down to −15.1 eV, and can pull its centre too, which comes out at −4.92 eV, so neither is given as a value.", "Part of Sb 5p lies far down, among the s bands, which pull its lower mark down to −13.5 eV, and can pull its centre too, which comes out at −5.26 eV, so neither is given as a value."]}, "run_times": {"this_property": ["Our DFT code, r²SCAN+rVV10 single point with density of states (12 atoms, 48 k-points, 504-point k-mesh for the density of states): 45 s on 16 vCPUs (Intel Xeon)."]}}